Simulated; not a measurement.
{"material": "amorphous Al₅₉La₂₇Hf₇Si₇ oxynitride with 33% N", "family": "amorphous high-κ oxides", "design": {"base": "Al", "second": "Hf", "second_percent": 7, "third": "La", "third_percent": 27, "fourth": "Si", "fourth_percent": 7, "nitrogen": 33}, "nominal_atomic_percent": {"Al": 25.13, "Hf": 2.98, "La": 11.5, "N": 18.94, "O": 38.46, "Si": 2.98}, "method": "One cell of this glass, which learned potentials quenched from the melt and DFT then relaxed. One cell's values scatter about the glass's. Springs kept the hot anions from pairing. So fast a quench leaves more disorder than a real glass has, and the composition may really crystallise or unmix. VASP then calculated the cells in r²SCAN+rVV10 at one k-point, without spin. A cell counts as relaxed if no force is over 0.15 eV/Å. A learned potential proposes how the ions follow a strain or a field, and directions in which it slides are pinned. That can leave one cell's modulus a fifth too high. The moduli are Voigt's averages, an upper bound. Neighbours are counted within 1.32 times the cation's usual distance to its three nearest anions, and their means are over the cations. The mean bond length averages each kind of bond's median. The formation energy is from the elements' crystals and molecules, whose runs had their own cutoff and k-meshes, with no correction. The electrons' responses are plain r²SCAN's. The spectrum is of independent electrons on a finer mesh, with the empty bands raised by HSE06's shift. Tauc's line is fitted where α is 30,000 to 200,000 per cm, and no gap is given where it ends well below the cells' lowest transitions. The index is at 633 nm, from ε∞ in a finite field, with that spectrum's dispersion.", "check_against_measurements": {"summary": "Against measurements on dense films and bulk glasses of oxides and oxynitrides, this method's mean error, and its root-mean-square error in a change, were: density 1% low and 5% (45 cases); Young's modulus 18% low and 21% (29 cases); index 1% high and 3% (34 cases); dielectric constant κ 3% low and 37% (76 cases); Tauc gap 13% low and 23% (31 cases, and 1 with no value). Over amorphous materials of all sorts, they were 1% high and 2% for 50 bond lengths, and 1% high and 13% for 53 coordination numbers. No formation energy or thermal conductivity was compared.", "properties": {"density": {"bar": "met", "least_change_taken_as_resolved": "12%"}, "Young's modulus": {"bar": "missed, with an error in a change of 21% (23% among films), against a bar of 11% and 64% for predicting no change", "least_change_taken_as_resolved": "26%"}, "refractive index": {"bar": "missed, with an error in a change of 4.1% among films, against a bar of 3.5% and 19% for predicting no change", "least_change_taken_as_resolved": "7%"}, "dielectric constant κ": {"bar": "missed, with an error in a change of 37% (45% among films), against a bar of 15% and 90% for predicting no change", "least_change_taken_as_resolved": "57%"}, "Tauc gap": {"bar": "missed, with an error in a change of 23%, against a bar of 9% and 39% for predicting no change", "least_change_taken_as_resolved": "26%"}, "mean bond length": {"bar": "missed, with an error in a change of 2.7% among films, against a bar of 2% and 22% for predicting no change", "least_change_taken_as_resolved": "4%"}, "mean coordination number": {"bar": "missed, with an error in a change of 13% (15% among films), against a bar of 10% and 69% for predicting no change", "least_change_taken_as_resolved": "17%"}}}, "atoms_in_the_cell": {"Al": 26, "Hf": 3, "La": 12, "N": 20, "O": 39, "Si": 3}, "density_g_per_cm3": 4.757, "youngs_modulus_gpa": 111.113, "mean_coordination": 4.909, "mean_bond_length_angstrom": 2.114, "formation_energy_ev_per_atom": -2.687, "static_dielectric_constant": 17.501, "refractive_index": 2.008, "tauc_gap_ev": 4.188, "bulk_modulus_gpa": 87.446, "shear_modulus_gpa": 43.126, "electronic_dielectric_constant": 3.898, "hse06_gap_between_levels_at_gamma_ev": 4.003, "failures": [], "structure_from_the_learned_potential": {"cubic_cell_side_angstrom": 11.076, "positions_angstrom": {"Al": [[7.044, 0.094, 4.059], [1.615, 10.455, 3.319], [2.911, 2.515, 0.943], [6.365, 2.314, 5.479], [7.333, 8.322, 5.144], [9.186, 9.457, 6.774], [7.867, 0.967, 7.253], [3.217, 5.718, 10.671], [0.872, 3.591, 10.861], [6.036, 7.032, 7.714], [1.321, 2.301, 8.028], [3.321, 6.77, 2.446], [5.44, 1.714, 11.0], [4.73, 4.313, 1.867], [10.152, 10.56, 8.776], [3.716, 3.587, 9.437], [9.614, 2.336, 9.597], [10.645, 5.212, 8.782], [9.371, 7.822, 9.375], [5.828, 8.438, 2.779], [3.976, 9.183, 9.126], [9.351, 4.944, 0.306], [6.84, 9.503, 8.484], [10.232, 8.386, 3.828], [1.281, 7.913, 8.951], [10.502, 6.72, 6.707]], "Hf": [[1.731, 10.505, 6.945], [6.139, 5.242, 4.902], [4.341, 0.953, 8.09]], "La": [[7.613, 2.741, 2.107], [0.415, 7.369, 1.076], [9.788, 3.282, 6.006], [3.127, 5.194, 6.806], [6.938, 3.828, 8.355], [6.311, 6.799, 10.846], [10.135, 0.5, 4.279], [8.463, 10.461, 0.512], [4.19, 8.643, 5.581], [0.742, 3.651, 2.986], [3.53, 1.634, 4.418], [1.327, 0.054, 10.78]], "N": [[2.545, 8.871, 7.949], [6.744, 8.511, 6.891], [2.662, 3.934, 10.848], [7.516, 6.641, 4.266], [9.748, 6.17, 10.101], [10.88, 8.943, 9.743], [10.798, 10.35, 6.969], [6.269, 9.508, 4.162], [10.099, 0.665, 10.218], [9.719, 7.235, 2.544], [0.153, 3.436, 9.176], [8.703, 2.408, 8.022], [0.009, 9.723, 2.918], [7.989, 1.035, 5.415], [1.672, 6.073, 2.939], [5.117, 6.22, 6.373], [2.102, 0.705, 8.628], [8.352, 10.495, 8.103], [4.266, 5.926, 1.095], [5.278, 10.488, 8.867]], "O": [[2.515, 6.939, 5.394], [9.014, 9.077, 5.021], [2.882, 10.672, 2.075], [2.652, 8.234, 1.739], [3.799, 1.222, 0.241], [1.97, 6.867, 10.255], [8.152, 5.293, 1.618], [2.229, 9.975, 4.905], [6.121, 1.652, 7.154], [5.936, 4.384, 3.117], [5.124, 7.825, 9.104], [11.031, 7.243, 5.075], [1.158, 2.167, 0.871], [9.746, 2.861, 3.528], [5.105, 2.493, 9.404], [3.747, 0.288, 6.332], [5.618, 3.257, 0.782], [4.201, 5.252, 9.197], [9.459, 7.854, 7.536], [4.6, 7.368, 3.52], [4.742, 3.387, 5.482], [1.324, 1.184, 3.608], [3.189, 9.541, 10.692], [7.79, 8.595, 9.914], [7.034, 6.023, 8.762], [0.92, 4.838, 5.208], [0.721, 6.46, 7.95], [2.932, 3.111, 7.95], [5.135, 9.224, 1.354], [7.141, 7.679, 1.847], [9.75, 5.213, 7.22], [5.883, 1.478, 3.908], [0.702, 2.081, 6.408], [6.95, 0.988, 0.321], [7.305, 3.853, 5.79], [8.224, 0.315, 2.704], [3.362, 3.248, 2.47], [11.009, 4.613, 0.902], [8.733, 3.387, 10.806]], "Si": [[8.183, 6.642, 2.668], [3.557, 9.465, 1.197], [1.3, 6.307, 4.547]]}}, "structure_relaxed_by_dft": {"cubic_cell_side_angstrom": 11.076, "positions_angstrom": {"Al": [[7.05, 0.094, 4.064], [1.618, 10.463, 3.317], [2.915, 2.506, 0.939], [6.379, 2.308, 5.468], [7.326, 8.311, 5.152], [9.191, 9.448, 6.77], [7.856, 0.962, 7.261], [3.224, 5.717, 10.66], [0.875, 3.599, 10.861], [6.021, 7.016, 7.738], [1.338, 2.303, 8.036], [3.315, 6.781, 2.45], [5.458, 1.727, 10.995], [4.732, 4.319, 1.862], [10.147, 10.545, 8.772], [3.744, 3.578, 9.443], [9.609, 2.332, 9.61], [10.649, 5.204, 8.778], [9.367, 7.814, 9.372], [5.813, 8.454, 2.788], [3.975, 9.186, 9.129], [9.353, 4.95, 0.311], [6.835, 9.494, 8.478], [10.227, 8.382, 3.832], [1.287, 7.912, 8.938], [10.49, 6.714, 6.703]], "Hf": [[1.726, 10.523, 6.943], [6.124, 5.232, 4.899], [4.342, 0.96, 8.09]], "La": [[7.625, 2.747, 2.105], [0.416, 7.356, 1.064], [9.799, 3.265, 6.014], [3.116, 5.192, 6.824], [6.932, 3.846, 8.295], [6.298, 6.799, 10.874], [10.139, 0.493, 4.289], [8.451, 10.446, 0.532], [4.189, 8.648, 5.614], [0.746, 3.641, 2.974], [3.539, 1.641, 4.417], [1.314, 0.059, 10.775]], "N": [[2.548, 8.886, 7.94], [6.73, 8.484, 6.894], [2.667, 3.933, 10.844], [7.511, 6.641, 4.268], [9.761, 6.166, 10.099], [10.886, 8.941, 9.726], [10.796, 10.345, 6.961], [6.267, 9.512, 4.178], [10.098, 0.654, 10.204], [9.708, 7.253, 2.529], [0.161, 3.428, 9.17], [8.692, 2.402, 8.035], [0.008, 9.726, 2.942], [7.986, 1.037, 5.42], [1.668, 6.078, 2.938], [5.116, 6.196, 6.392], [2.113, 0.707, 8.63], [8.35, 10.481, 8.083], [4.259, 5.936, 1.094], [5.276, 10.483, 8.854]], "O": [[2.503, 6.938, 5.411], [9.006, 9.068, 5.025], [2.87, 10.689, 2.063], [2.641, 8.24, 1.733], [3.812, 1.231, 0.217], [1.976, 6.862, 10.238], [8.136, 5.316, 1.597], [2.236, 9.981, 4.901], [6.11, 1.65, 7.137], [5.94, 4.396, 3.104], [5.106, 7.819, 9.112], [11.015, 7.22, 5.067], [1.158, 2.176, 0.87], [9.748, 2.87, 3.532], [5.137, 2.494, 9.396], [3.735, 0.297, 6.326], [5.623, 3.272, 0.773], [4.221, 5.245, 9.199], [9.458, 7.852, 7.536], [4.59, 7.377, 3.528], [4.746, 3.4, 5.468], [1.329, 1.195, 3.608], [3.176, 9.546, 10.684], [7.792, 8.594, 9.916], [7.025, 6.02, 8.795], [0.926, 4.821, 5.211], [0.716, 6.456, 7.938], [2.958, 3.098, 7.958], [5.12, 9.227, 1.358], [7.13, 7.701, 1.854], [9.741, 5.204, 7.219], [5.896, 1.484, 3.896], [0.719, 2.067, 6.417], [6.962, 1.001, 0.339], [7.315, 3.85, 5.77], [8.234, 0.316, 2.711], [3.368, 3.246, 2.466], [11.015, 4.622, 0.906], [8.763, 3.372, 10.843]], "Si": [[8.173, 6.655, 2.667], [3.544, 9.476, 1.189], [1.296, 6.297, 4.55]]}}, "run_times": ["melt and quench on the learned potential PET-MAD-S 1.6 (with VASP's single points, to correct its pressure), 6 runs (101 to 103 atoms): 3,400 to 6,140 s each on 4 vCPUs (AMD EPYC, Intel Xeon).", "r²SCAN+rVV10 relaxation in VASP, 6 runs (101 to 103 atoms): 434 to 728 s each on 16 vCPUs (AMD EPYC, Intel Xeon).", "r²SCAN response to a field in VASP, 4 runs (101 to 103 atoms): 1,318 to 2,484 s each on 16 vCPUs (AMD EPYC, Intel Xeon).", "r²SCAN+rVV10 force constants in VASP, 4 runs (101 to 103 atoms): 713 to 989 s each on 16 vCPUs (AMD EPYC, Intel Xeon).", "r²SCAN+rVV10 elastic constants in VASP, 6 runs (101 to 103 atoms): 1,029 to 1,833 s each on 16 vCPUs (AMD EPYC, Intel Xeon).", "HSE06 levels in VASP, 4 runs (101 to 103 atoms): 242 to 329 s each on 16 vCPUs (AMD EPYC, Intel Xeon).", "r²SCAN optical spectrum in VASP, 4 runs (101 to 103 atoms): 476 to 757 s each on 16 vCPUs (AMD EPYC, Intel Xeon).", "r²SCAN response to a field in VASP (again, by damped steps, as the Born charges had missed their sum rule) (101 atoms): 3,376 s on 16 vCPUs (AMD EPYC)."]}